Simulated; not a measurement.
{"formula": "AgIn2F7", "space_group": "R-3m", "property": "band gap", "method": {"name": "HSE06, without phonons or spin–orbit coupling, but for the values that name the coupling", "program": "dft", "known_error": "In our tests on 80 compounds of Cu or Ag, HSE06 missed the measured gap by 0.35 eV on average, and was usually too narrow."}, "notes": ["The change that spin–orbit coupling makes to the gap is from HSE06 made self-consistent with it.", "Coordinates of k are in the reciprocal axes of the conventional cell."], "structure": {"cell": {"a": 3.807, "c": 31.764}, "sites": [["Ag", "3a", 0, 0, 0], ["In", "6c", 0, 0, 0.435], ["F", "3b", 0, 0, 0.5], ["F", "6c", 0, 0, 0.0862], ["F", "6c", 0, 0, 0.2164], ["F", "6c", 0, 0, 0.3705]], "relaxed_in": "r²SCAN", "starting_structure": "a calculated one from the Alexandria database"}, "values": {"band_gap_eV": 2.72, "gap_type": "direct", "valence_top_at": "Γ", "conduction_bottom_at": "Γ", "least_direct_gap_eV": 2.72, "band_gap_with_spin_orbit_eV": 2.6, "least_direct_gap_with_spin_orbit_eV": 2.6}, "ground_state": {"method": "r²SCAN", "program": "dft", "energy_above_hull_meV_per_atom": 52, "band_gap_eV": 1.27, "magnetic_order": "none"}, "notes_on_the_results": {"notes": ["The valence bands are as high at the zone-boundary point k = (0, 0, 1.5), to within 0.01 eV."]}, "run_times": {"this_property": ["HSE06 single point with band energies (10 atoms, 98 k-points, bands at 3 k-points): 20 s on 16 vCPUs (AMD EPYC).", "r²SCAN+SOC single point with band energies (10 atoms, 64 k-points, with a search for the band edges over many further k-points): 9 s on 16 vCPUs (AMD EPYC).", "HSE06+SOC single point (10 atoms, 98 k-points): 55 s on 16 vCPUs (AMD EPYC).", "Together these used 22 vCPU-minutes."]}}